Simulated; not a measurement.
{"formula": "Ce(OH)2Cl", "space_group": "P2_1/m", "property": "band gap and magnetic moments under pressure", "method": {"name": "r²SCAN+U (U = 1 eV on Ce), from cells of slightly less and more volume with the shape and atoms relaxed, at 0 K", "program": "dft", "known_error": "In our tests of r²SCAN on nine mostly stiff crystals without moments, the gap's dE/d ln V was on average 1.0 eV from the measured one and its dE/dP 7 meV per GPa, though a soft crystal's error per GPa can be many times that, and those tests say nothing of a magnet's slopes."}, "notes": ["The remaining notes are on the crystal's structure and ground state.", "In our tests on UO₂, CeO₂ and CeF₃, the gap in r²SCAN+U was about 1 to 3 eV too narrow (against the measured gaps in Chen and Kaltsoyannis, J. Phys. Chem. C 126, 11426, 2022; Lukens et al., Chemical Science, 2023; and Itoh et al., Journal of Luminescence, 2009).", "r²SCAN+U can choose the wrong magnetic order, or give one to a crystal that really has none."], "caution": "Some of these results are doubtful; see the notes after them.", "values": {"gap_slope_with_pressure_meV_per_GPa": -11.7, "gap_slope_with_log_volume_eV": 0.61, "least_direct_gap_slope_with_log_volume_eV": 0.6, "log_moment_slope_with_log_volume": 0.02, "hydrostatic_bulk_modulus_GPa": 52.7}, "structure": {"cell": {"a": 6.321, "b": 3.945, "c": 6.857, "beta": 113.14}, "sites": [["Ce", "2e", 0.1909, 0.25, 0.3696], ["O", "2e", 0.0715, 0.25, 0.6659], ["O", "2e", 0.6012, 0.25, 0.4163], ["H", "2e", 0.1926, 0.25, 0.8064], ["H", "2e", 0.6103, 0.25, 0.2789], ["Cl", "2e", 0.7459, 0.25, 0.9435]], "relaxed_in": "r²SCAN+U (U = 1 eV on Ce)", "starting_structure": "a calculated one, made by putting other elements into a structure from the Materials Project or the Crystallography Open Database and relaxing it with the learned potential PET-OMat"}, "ground_state": {"method": "r²SCAN+U", "program": "dft", "energy_above_hull_meV_per_atom": 0, "band_gap_eV": 1.91, "magnetic_order": "ferromagnetic", "kind_of_order_is_decided_in_this_method": false}, "notes_on_the_results": {"notes": ["With 2% less and more volume (steps of 0.02 in ln V), and the shape and atoms relaxed, in the same magnetic order, the pressure changes by +1.11 and −1.00 GPa, which is a bulk modulus of 52.7 GPa. Each 1% of volume changes a by 0.51%, b by 0.11% and c by 0.34%, and the angles too.", "The r²SCAN+U gap changes by −12 meV when squeezed and by +12 meV when stretched, so dE/d ln V is 0.61 eV and dE/dP is −11.7 meV per GPa.", "The gap stays direct, so the least direct gap has nearly the same slope.", "The integral of the spin density's size, which is 0.18 μB per atom, changes by −0.04% when squeezed and by +0.05% when stretched, so d ln m/d ln V is 0.02. The net moment doesn't change.", "A slope of under 1 eV in the volume is within the method's error, so even its sign is unsure.", "The remaining notes are on the crystal's structure and ground state.", "The magnetic order is undecided, since the lowest states are too close to rank with confidence.", "The gap depends on the order: in r²SCAN+U and on the same k-points, another state, with opposed spins and no net moment, has a gap that is 0.08 eV wider."]}, "run_times": {"this_property": ["r²SCAN+U relaxation in a fixed cell, 7 runs (12 atoms, 240 k-points, spin-polarised): from 65 s (3 steps) to 2.8 min (7 steps) on 16 vCPUs, summing to 12 min.", "r²SCAN+U single point with band energies, 3 runs (12 atoms, 240 k-points, bands at 75 k-points, spin-polarised): 17 to 38 s each on 16 vCPUs, summing to 72 s.", "Together these used 3.6 vCPU-hours."]}}